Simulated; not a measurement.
{"formula": "FrBiF6", "space_group": "R-3", "property": "electric field gradients and quadrupole couplings", "method": {"name": "r²SCAN", "program": "dft", "known_error": "In our tests on 74 crystals, 83 quadrupole couplings of various elements lay typically 10% from the measured ones, and within 25% four times in five, though small ones can be far off."}, "notes": ["The gradients are for atoms at rest. Vzz is the tensor's principal value of largest size. A coupling is the size of eQVzz/h, for the isotope's tabulated quadrupole moment Q (Stone, IAEA, INDC(NDS)-0833, 2021, and for Bi arXiv:2503.19488). The gradients are calculated with harder PAW data than usual, which can change the gradients at elements other than Bi by about a tenth.", "Spin–orbit coupling is left out, which can move the gradients at and beside Bi. In our tests it moved some heavy elements' by next to nothing, and Bi's in Bi₂Se₃ by over half.", "The remaining notes are on the crystal's structure and ground state.", "Nearly all the compounds of Fr from which the hull is built are copies of like elements' compounds, so a missing competing phase is likelier than usual.", "The gap of a halide in r²SCAN is typically 25 to 35% too narrow, by our tests.", "With spin–orbit coupling a gap in r²SCAN is usually too narrow, so it needn't be nearer the real one than the gap without."], "structure": {"cell": {"a": 8.078, "c": 8.345}, "sites": [["Fr", "3a", 0, 0, 0], ["Bi", "3b", 0, 0, 0.5], ["F", "18f", 0.0473, 0.2198, 0.642]], "relaxed_in": "r²SCAN", "starting_structure": "a guess, made by putting other elements into another crystal's structure, with its cell estimated from like compounds, by learned potentials and a fit to DFT's volumes"}, "values": {"sites": {"Fr": {"Vzz_1e21_V_per_m2": 11.1, "asymmetry": 0.0}, "Bi": {"Vzz_1e21_V_per_m2": -4.45, "asymmetry": 0.0, "Vzz_axis": "along c", "isotope": "209Bi", "quadrupole_coupling_size_MHz": 45.4, "highest_NQR_line_MHz": 7.57}, "F": {"Vzz_1e21_V_per_m2": 17.4, "asymmetry": 0.05}}}, "ground_state": {"method": "r²SCAN", "program": "dft", "energy_above_hull_meV_per_atom": 0, "magnetic_order": "none"}, "notes_on_the_results": {"notes": ["By Löwdin's projections, Bi's p orbital along the axis of Vzz holds 0.47 electrons, and the two across it 0.45 each on average. These counts move charge from anions to cations, so they compare only between sites with like neighbours, and to about 0.03 electron. In our tests an imbalance of under 0.2 electron followed the gradient poorly."]}, "run_times": {"this_property": ["r²SCAN single point with electric field gradients (8 atoms, 250 k-points, 800 eV cutoff): 17 s on 4 vCPUs (Intel Xeon).", "r²SCAN single point (8 atoms, 250 k-points): 7 s on 4 vCPUs (AMD EPYC).", "Together these used 96 vCPU-seconds."]}}